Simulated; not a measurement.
{"formula": "Fr3RbF4", "space_group": "Cmmm", "property": "band gap", "method": {"name": "HSE06, without phonons or spin–orbit coupling, but for the values that name the coupling", "program": "dft"}, "notes": ["The change that spin–orbit coupling makes to the gap is from HSE06 made self-consistent with it.", "Coordinates of k are in the reciprocal axes of the conventional cell.", "The remaining notes are on the crystal's structure and ground state.", "Nearly all the compounds of Fr from which the hull is built are copies of like elements' compounds, so a missing competing phase is likelier than usual."], "values": {"band_gap_eV": 6.29, "gap_type": "indirect", "valence_top_at": "zone-boundary point k = (0, 1, 0.5)", "conduction_bottom_at": "Γ", "least_direct_gap_eV": 6.35, "least_direct_gap_at": "Γ", "band_gap_with_spin_orbit_eV": 5.96, "least_direct_gap_with_spin_orbit_eV": 6.08}, "structure": {"cell": {"a": 8.552, "b": 12.079, "c": 4.274}, "sites": [["Fr", "2a", 0, 0, 0], ["Fr", "4f", 0.25, 0.25, 0.5], ["Rb", "2b", 0.5, 0, 0], ["F", "4h", 0.2644, 0, 0.5], ["F", "4i", 0, 0.2588, 0]], "relaxed_in": "r²SCAN", "starting_structure": "a guess, made by putting other elements into another crystal's structure, with its cell estimated from like compounds, by learned potentials and a fit to DFT's volumes"}, "ground_state": {"method": "r²SCAN", "program": "dft", "energy_above_hull_meV_per_atom": 14, "band_gap_eV": 5.23, "band_gap_with_spin_orbit_eV": 4.99, "magnetic_order": "none"}, "notes_on_the_results": {"on_the_method": {"known_error": "In our tests on 19 halides to which it gave over 6 eV, HSE06 was 2 eV narrower than the measured gap on average."}}, "run_times": {"this_property": ["HSE06 single point with band energies (8 atoms, 45 k-points, bands at 6 k-points): 8 s on 16 vCPUs (AMD EPYC).", "HSE06 single point (8 atoms, 16 k-points): 10 s on 16 vCPUs (Intel Xeon).", "HSE06+SOC single point (8 atoms, 16 k-points): 2.9 min on 16 vCPUs (Intel Xeon).", "Together these used 52 vCPU-minutes."]}}